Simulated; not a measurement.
{"material": "amorphous La₀.₉Hf₀.₁O₁.₅₅ on SiGe", "family": "amorphous insulators on silicon, germanium and other cubic channels", "design": {"channel": "SiGe", "host": "La", "guest": "Hf", "share": 0.1, "nitrogen": 0}, "what": "one periodic stack of amorphous La₀.₉Hf₀.₁O₁.₅₅ and SiGe(001), with two interfaces", "formula": "Hf4La36Ge44O78Si44", "method": "A stack is periodic, with two abrupt interfaces on SiGe(001), and has no native oxide, interlayer, hydrogen or fixed charge. The insulator has just enough extra anions to take the electrons of the faces' cut bonds. The channel is an unstrained, ordered cell of eight atoms, and not a random alloy. The insulator was melted and quenched between the faces by the learned potential PET-MAD, with every mass set to 25 u, under restraints that keep the channel whole, its back bonds free of anions, the anions apart and the film unpolarised. Then r²SCAN relaxed it for up to about eight steps at one k-point, with the channel's inner planes held, and lined up the two sides by the potentials at their atoms. The insulator's edges are medians over 6 cells of the glass alone, which PET-MAD quenched and r²SCAN relaxed. They are from PBE0 with 1/ε∞ of exact exchange, in one snapshot of PET-MAD's zero-point and 300 K vibrations. The channel's edges are HSE06's at r²SCAN's lattice, with the valence edge raised as spin–orbit coupling raises r²SCAN's. The code is our DFT code, but for the channel's lattice and spin–orbit shift and the glass's ε∞, which are VASP's.", "check_against_measurements": {"summary": "This method failed its check, against internal photoemission from one group on 12 channels and photoemission from seven groups on silicon. Between channels, a change in the insulator's conduction edge over the channel's valence edge was 0.68 eV off (root mean square), where 0.5 was allowed and predicting no change gives 0.70. A change of insulator was 0.69 eV off for electrons, against 0.64, and 0.87 for holes, against 0.92. Without silica, both were about twice as far off as predicting no change. Against internal photoemission, the conduction edges of insulators other than silica lay 0.5 eV too low on silicon, on average, and 0.5 eV too high on germanium. Barriers for holes were 0.7 eV too high on average, and Al₂O₃'s and HfO₂'s on silicon 0.9 to 2.3 eV too high. Nine of the alloy channels weren't compared, SiGe among them. The channel's gap, which the barrier for electrons subtracts, is unchecked, as are the density, the permittivity and the bonds.", "properties": {}}, "caveats": ["The potential feels no long-range field, and it sets where the ions near the interface end up, and so the interface's dipole. Melting eight pairs again in r²SCAN moved their mean barriers by up to 0.7 eV, and the standard errors leave that out.", "A stack has a gap if r²SCAN gives it over 0.3 eV at its one k-point. The others are averaged in, and the mean is unsound if they are the majority.", "By our own rule, a cell is partly crystallised if its cations' strongest Bragg peak is over half a perfect crystal's. Glassy ones have 0.15 to 0.4 of it, and some lie between.", "The hybrid's gaps of these glasses can miss those of real films by about 2 eV either way. Silica's is 9.9 eV against a measured 8.9 (Afanas'ev and Stesmans, 2000)."], "this_stack": {"electron_barrier_ev": 2.507, "hole_barrier_ev": 1.77, "r2scan_gap_at_one_k_point_ev": 0.474}, "mean_of_all_stacks": {"electron_barrier_ev": 2.165, "hole_barrier_ev": 2.112, "percent_with_a_gap": 80.0}, "partly_crystallised": false, "strongest_bragg_peak_of_the_cations": 0.468, "mean_atom_of_the_channel_faces": {"bonds_to_insulator_anions": 1.938, "bonds_to_insulator_cations": 0.0, "bonds_along_the_face": 0.0, "share_with_under_four_bonds": 0.062}, "largest_force_left_ev_angstrom": 0.082, "quench_ps": 13.8, "structure_from_learned_potential": {"lattice_angstrom": [[11.106, 0.0, 0.0], [0.0, 11.106, 0.0], [0.0, 0.0, 32.141]], "sites_fractional": [["Si", 0.0283, 0.0192, 0.4327], ["Ge", 0.2369, 0.2418, 0.4403], ["Si", 0.9889, 0.481, 0.4277], ["Ge", 0.2709, 0.7696, 0.4305], ["Si", 0.4798, 0.9794, 0.4313], ["Ge", 0.7811, 0.2792, 0.4307], ["Si", 0.5169, 0.5074, 0.4339], ["Ge", 0.7239, 0.7214, 0.4333], ["Si", 0.1241, 0.3632, 0.3884], ["Ge", 0.3733, 0.1294, 0.3915], ["Si", 0.1249, 0.8791, 0.3882], ["Ge", 0.3827, 0.6197, 0.3895], ["Si", 0.6247, 0.3775, 0.3886], ["Ge", 0.8858, 0.1235, 0.3894], ["Si", 0.616, 0.8684, 0.3892], ["Ge", 0.8758, 0.6221, 0.3885], ["Si", 0.0027, 0.2475, 0.3444], ["Ge", 0.2497, 0.0041, 0.3457], ["Si", 0.0025, 0.7499, 0.3468], ["Ge", 0.2453, 0.4987, 0.347], ["Si", 0.5031, 0.2477, 0.3472], ["Ge", 0.7457, 0.9993, 0.3479], ["Si", 0.5008, 0.7466, 0.345], ["Ge", 0.7468, 0.5014, 0.3447], ["Si", 0.1223, 0.125, 0.3024], ["Ge", 0.3778, 0.375, 0.3024], ["Si", 0.1223, 0.625, 0.3024], ["Ge", 0.3778, 0.875, 0.3024], ["Si", 0.6223, 0.125, 0.3024], ["Ge", 0.8778, 0.375, 0.3024], ["Si", 0.6223, 0.625, 0.3024], ["Ge", 0.8778, 0.875, 0.3024], ["Si", 0.0027, 0.0, 0.2592], ["Ge", 0.2472, 0.25, 0.2592], ["Si", 0.0027, 0.5, 0.2592], ["Ge", 0.2472, 0.75, 0.2592], ["Si", 0.5027, 0.0, 0.2592], ["Ge", 0.7472, 0.25, 0.2592], ["Si", 0.5027, 0.5, 0.2592], ["Ge", 0.7472, 0.75, 0.2592], ["Si", 0.1223, 0.375, 0.216], ["Ge", 0.3778, 0.125, 0.216], ["Si", 0.1223, 0.875, 0.216], ["Ge", 0.3778, 0.625, 0.216], ["Si", 0.6223, 0.375, 0.216], ["Ge", 0.8778, 0.125, 0.216], ["Si", 0.6223, 0.875, 0.216], ["Ge", 0.8778, 0.625, 0.216], ["Si", 0.0027, 0.25, 0.1728], ["Ge", 0.2472, 0.0, 0.1728], ["Si", 0.0027, 0.75, 0.1728], ["Ge", 0.2472, 0.5, 0.1728], ["Si", 0.5027, 0.25, 0.1728], ["Ge", 0.7472, 0.0, 0.1728], ["Si", 0.5027, 0.75, 0.1728], ["Ge", 0.7472, 0.5, 0.1728], ["Si", 0.1223, 0.125, 0.1296], ["Ge", 0.3778, 0.375, 0.1296], ["Si", 0.1223, 0.625, 0.1296], ["Ge", 0.3778, 0.875, 0.1296], ["Si", 0.6223, 0.125, 0.1296], ["Ge", 0.8778, 0.375, 0.1296], ["Si", 0.6223, 0.625, 0.1296], ["Ge", 0.8778, 0.875, 0.1296], ["Si", 0.005, 0.0016, 0.0846], ["Ge", 0.2469, 0.25, 0.0839], ["Si", 0.0041, 0.501, 0.0862], ["Ge", 0.2493, 0.75, 0.0842], ["Si", 0.5014, 0.0046, 0.0873], ["Ge", 0.7551, 0.2421, 0.0886], ["Si", 0.5019, 0.5029, 0.0862], ["Ge", 0.7464, 0.7523, 0.0846], ["Si", 0.119, 0.3763, 0.0408], ["Ge", 0.3845, 0.1271, 0.0412], ["Si", 0.1237, 0.8783, 0.04], ["Ge", 0.3931, 0.6353, 0.0396], ["Si", 0.6226, 0.3636, 0.0501], ["Ge", 0.8936, 0.1392, 0.0414], ["Si", 0.624, 0.8899, 0.0436], ["Ge", 0.8847, 0.6299, 0.0425], ["Si", 0.9833, 0.283, 0.9923], ["Ge", 0.2681, 0.9916, 0.9968], ["Si", 0.026, 0.7333, 0.997], ["Ge", 0.2413, 0.515, 0.001], ["Si", 0.533, 0.2341, 0.0017], ["Ge", 0.7484, 0.027, 0.0016], ["Si", 0.4916, 0.7975, 0.9969], ["Ge", 0.7608, 0.4735, 0.0099], ["O", 0.7733, 0.7781, 0.4808], ["La", 0.2233, 0.2179, 0.6161], ["O", 0.8562, 0.3795, 0.7982], ["O", 0.8871, 0.3935, 0.451], ["O", 0.1361, 0.6367, 0.9861], ["O", 0.5049, 0.5071, 0.6705], ["O", 0.9008, 0.9443, 0.6808], ["La", 0.7404, 0.7817, 0.8051], ["O", 0.5723, 0.7576, 0.9578], ["La", 0.0143, 0.7706, 0.5151], ["O", 0.0418, 0.5756, 0.5431], ["O", 0.9783, 0.7677, 0.9511], ["La", 0.4392, 0.3038, 0.7053], ["O", 0.6348, 0.1002, 0.5473], ["O", 0.0335, 0.2292, 0.9499], ["O", 0.6855, 0.5186, 0.9643], ["O", 0.2898, 0.4545, 0.7365], ["La", 0.8571, 0.082, 0.8144], ["O", 0.7346, 0.1177, 0.6393], ["La", 0.8069, 0.3282, 0.6529], ["La", 0.5825, 0.592, 0.7312], ["O", 0.0629, 0.5055, 0.8031], ["O", 0.2235, 0.4502, 0.655], ["Hf", 0.1376, 0.3646, 0.7077], ["O", 0.2396, 0.3951, 0.5688], ["La", 0.0462, 0.0806, 0.7078], ["La", 0.9145, 0.7414, 0.6893], ["O", 0.5592, 0.8595, 0.8473], ["La", 0.308, 0.2574, 0.9166], ["O", 0.1947, 0.8906, 0.7003], ["O", 0.0352, 0.5386, 0.894], ["La", 0.7105, 0.0152, 0.7048], ["O", 0.2226, 0.0569, 0.9493], ["O", 0.0383, 0.5254, 0.7133], ["O", 0.1237, 0.8663, 0.8803], ["O", 0.4879, 0.6256, 0.805], ["O", 0.8961, 0.2549, 0.5784], ["O", 0.8521, 0.4854, 0.6099], ["O", 0.519, 0.4167, 0.8839], ["O", 0.551, 0.0421, 0.4688], ["La", 0.8947, 0.056, 0.6011], ["La", 0.7523, 0.9849, 0.5018], ["La", 0.6557, 0.4696, 0.8323], ["O", 0.1133, 0.2666, 0.761], ["O", 0.2371, 0.6761, 0.8304], ["O", 0.7274, 0.6694, 0.8745], ["La", 0.2731, 0.4825, 0.8066], ["O", 0.4534, 0.1612, 0.8818], ["Hf", 0.4088, 0.7567, 0.836], ["O", 0.0202, 0.1404, 0.8597], ["O", 0.6336, 0.2225, 0.708], ["O", 0.4257, 0.7386, 0.7167], ["O", 0.7967, 0.3966, 0.8856], ["O", 0.1752, 0.8317, 0.5544], ["La", 0.8516, 0.5765, 0.9211], ["La", 0.5354, 0.764, 0.6466], ["O", 0.3741, 0.8737, 0.9813], ["O", 0.8796, 0.909, 0.5519], ["La", 0.5305, 0.0663, 0.8208], ["La", 0.2316, 0.5036, 0.506], ["O", 0.2287, 0.723, 0.4807], ["La", 0.6874, 0.8713, 0.9049], ["O", 0.39, 0.6923, 0.8945], ["O", 0.0079, 0.2893, 0.6704], ["O", 0.7362, 0.2335, 0.4813], ["O", 0.4838, 0.3045, 0.9612], ["O", 0.9417, 0.7184, 0.7627], ["O", 0.3767, 0.6041, 0.5441], ["Hf", 0.7285, 0.2969, 0.7552], ["O", 0.572, 0.4018, 0.7631], ["La", 0.54, 0.2455, 0.5076], ["O", 0.5149, 0.9616, 0.6749], ["La", 0.1955, 0.8837, 0.6228], ["O", 0.3887, 0.1358, 0.7677], ["O", 0.9604, 0.9552, 0.4702], ["O", 0.0655, 0.5571, 0.4598], ["La", 0.5284, 0.0743, 0.6088], ["O", 0.6364, 0.1415, 0.9815], ["O", 0.0832, 0.0586, 0.632], ["La", 0.0241, 0.0128, 0.9174], ["O", 0.8844, 0.884, 0.8408], ["O", 0.8131, 0.9801, 0.9543], ["O", 0.6156, 0.6063, 0.4504], ["O", 0.6762, 0.2267, 0.8126], ["O", 0.0733, 0.702, 0.6436], ["La", 0.3698, 0.9395, 0.7304], ["O", 0.803, 0.4329, 0.719], ["La", 0.0823, 0.82, 0.8099], ["La", 0.2059, 0.1421, 0.8066], ["O", 0.3219, 0.0439, 0.5961], ["O", 0.2241, 0.3204, 0.8526], ["O", 0.0634, 0.0088, 0.7793], ["O", 0.7042, 0.0609, 0.8751], ["O", 0.7512, 0.5905, 0.7812], ["La", 0.4175, 0.4743, 0.6028], ["O", 0.6867, 0.9686, 0.7774], ["O", 0.4469, 0.4315, 0.4687], ["O", 0.7059, 0.7488, 0.6948], ["O", 0.2411, 0.213, 0.6898], ["O", 0.2856, 0.4762, 0.9491], ["La", 0.2518, 0.64, 0.6913], ["O", 0.3853, 0.8784, 0.4509], ["O", 0.8762, 0.3826, 0.9828], ["O", 0.3407, 0.7012, 0.6304], ["O", 0.5248, 0.8612, 0.5853], ["O", 0.6156, 0.3799, 0.5523], ["O", 0.1262, 0.1182, 0.4464], ["Hf", 0.9224, 0.5242, 0.7636], ["La", 0.8167, 0.4003, 0.5418], ["La", 0.6459, 0.2403, 0.9053], ["O", 0.4308, 0.2702, 0.6286], ["La", 0.3747, 0.8018, 0.536], ["O", 0.3363, 0.9005, 0.8045], ["La", 0.9967, 0.3639, 0.855], ["La", 0.1784, 0.6829, 0.9076], ["O", 0.8475, 0.1535, 0.7426], ["La", 0.4911, 0.55, 0.9354], ["La", 0.0607, 0.518, 0.6091]]}, "structure_after_r2scan": {"lattice_angstrom": [[11.106, 0.0, 0.0], [0.0, 11.106, 0.0], [0.0, 0.0, 32.141]], "sites_fractional": [["Si", 0.0211, 0.0156, 0.434], ["Ge", 0.2319, 0.2358, 0.4439], ["Si", 0.9878, 0.4801, 0.4292], ["Ge", 0.2665, 0.769, 0.4344], ["Si", 0.4754, 0.9793, 0.43], ["Ge", 0.774, 0.2792, 0.4323], ["Si", 0.513, 0.5047, 0.4335], ["Ge", 0.7215, 0.7179, 0.4339], ["Si", 0.125, 0.3617, 0.3885], ["Ge", 0.3673, 0.1306, 0.3897], ["Si", 0.1219, 0.8757, 0.3894], ["Ge", 0.3767, 0.6206, 0.3905], ["Si", 0.6215, 0.3749, 0.3879], ["Ge", 0.8808, 0.1244, 0.3903], ["Si", 0.6159, 0.8678, 0.3885], ["Ge", 0.8744, 0.6209, 0.3877], ["Si", 0.0011, 0.2474, 0.3454], ["Ge", 0.2464, 0.0, 0.3462], ["Si", 0.0015, 0.7493, 0.3468], ["Ge", 0.2438, 0.4974, 0.3472], ["Si", 0.5006, 0.2462, 0.3466], ["Ge", 0.7456, 0.9986, 0.3478], ["Si", 0.4984, 0.7445, 0.3458], ["Ge", 0.7449, 0.499, 0.345], ["Si", 0.1223, 0.125, 0.3024], ["Ge", 0.3778, 0.375, 0.3024], ["Si", 0.1223, 0.625, 0.3024], ["Ge", 0.3778, 0.875, 0.3024], ["Si", 0.6223, 0.125, 0.3024], ["Ge", 0.8778, 0.375, 0.3024], ["Si", 0.6223, 0.625, 0.3024], ["Ge", 0.8778, 0.875, 0.3024], ["Si", 0.0027, 0.0, 0.2592], ["Ge", 0.2472, 0.25, 0.2592], ["Si", 0.0027, 0.5, 0.2592], ["Ge", 0.2472, 0.75, 0.2592], ["Si", 0.5027, 0.0, 0.2592], ["Ge", 0.7472, 0.25, 0.2592], ["Si", 0.5027, 0.5, 0.2592], ["Ge", 0.7472, 0.75, 0.2592], ["Si", 0.1223, 0.375, 0.216], ["Ge", 0.3778, 0.125, 0.216], ["Si", 0.1223, 0.875, 0.216], ["Ge", 0.3778, 0.625, 0.216], ["Si", 0.6223, 0.375, 0.216], ["Ge", 0.8778, 0.125, 0.216], ["Si", 0.6223, 0.875, 0.216], ["Ge", 0.8778, 0.625, 0.216], ["Si", 0.0027, 0.25, 0.1728], ["Ge", 0.2472, 0.0, 0.1728], ["Si", 0.0027, 0.75, 0.1728], ["Ge", 0.2472, 0.5, 0.1728], ["Si", 0.5027, 0.25, 0.1728], ["Ge", 0.7472, 0.0, 0.1728], ["Si", 0.5027, 0.75, 0.1728], ["Ge", 0.7472, 0.5, 0.1728], ["Si", 0.1223, 0.125, 0.1296], ["Ge", 0.3778, 0.375, 0.1296], ["Si", 0.1223, 0.625, 0.1296], ["Ge", 0.3778, 0.875, 0.1296], ["Si", 0.6223, 0.125, 0.1296], ["Ge", 0.8778, 0.375, 0.1296], ["Si", 0.6223, 0.625, 0.1296], ["Ge", 0.8778, 0.875, 0.1296], ["Si", 0.0031, 0.0023, 0.0852], ["Ge", 0.2457, 0.2508, 0.0848], ["Si", 0.0019, 0.5021, 0.0866], ["Ge", 0.2486, 0.7497, 0.0847], ["Si", 0.5003, 0.0044, 0.0877], ["Ge", 0.7545, 0.2421, 0.0892], ["Si", 0.5006, 0.5032, 0.0868], ["Ge", 0.7458, 0.7524, 0.0854], ["Si", 0.1172, 0.3767, 0.0418], ["Ge", 0.3789, 0.1251, 0.0425], ["Si", 0.1198, 0.8762, 0.0412], ["Ge", 0.3911, 0.6342, 0.0399], ["Si", 0.6186, 0.3616, 0.0514], ["Ge", 0.8912, 0.1386, 0.0414], ["Si", 0.6228, 0.8881, 0.0443], ["Ge", 0.879, 0.6275, 0.0428], ["Si", 0.9823, 0.2847, 0.9933], ["Ge", 0.2636, 0.9879, 0.9982], ["Si", 0.0201, 0.7315, 0.9984], ["Ge", 0.2363, 0.5173, 0.0025], ["Si", 0.5258, 0.233, 0.0034], ["Ge", 0.7428, 0.0274, 0.0025], ["Si", 0.4893, 0.7958, 0.9983], ["Ge", 0.7562, 0.4695, 0.0115], ["O", 0.7709, 0.7674, 0.4818], ["La", 0.2194, 0.2104, 0.6145], ["O", 0.8409, 0.3692, 0.799], ["O", 0.8841, 0.3916, 0.4499], ["O", 0.1336, 0.6401, 0.9882], ["O", 0.4827, 0.5397, 0.6635], ["O", 0.8871, 0.9432, 0.6792], ["La", 0.7162, 0.7728, 0.8053], ["O", 0.5671, 0.7546, 0.9588], ["La", 0.0024, 0.7608, 0.5161], ["O", 0.0357, 0.5525, 0.546], ["O", 0.9689, 0.7657, 0.9531], ["La", 0.4168, 0.2746, 0.7123], ["O", 0.62, 0.0962, 0.5465], ["O", 0.0362, 0.2325, 0.9512], ["O", 0.6743, 0.513, 0.9673], ["O", 0.2815, 0.4505, 0.7309], ["La", 0.8365, 0.0751, 0.8176], ["O", 0.7164, 0.1118, 0.6403], ["La", 0.7787, 0.3185, 0.6555], ["La", 0.5645, 0.5819, 0.7315], ["O", 0.0329, 0.5105, 0.809], ["O", 0.1895, 0.4335, 0.6495], ["Hf", 0.12, 0.361, 0.7062], ["O", 0.2937, 0.3433, 0.5569], ["La", 0.0261, 0.0803, 0.7094], ["La", 0.9059, 0.7439, 0.6952], ["O", 0.5405, 0.8583, 0.8507], ["La", 0.2915, 0.2612, 0.9174], ["O", 0.1613, 0.887, 0.7041], ["O", 0.0185, 0.5271, 0.8994], ["La", 0.6941, 0.0076, 0.7071], ["O", 0.2127, 0.0506, 0.9515], ["O", 0.0246, 0.5211, 0.7173], ["O", 0.1067, 0.8574, 0.8813], ["O", 0.4913, 0.6363, 0.8049], ["O", 0.8857, 0.2515, 0.5809], ["O", 0.8125, 0.4792, 0.6101], ["O", 0.4988, 0.4116, 0.8856], ["O", 0.5463, 0.0459, 0.4663], ["La", 0.8787, 0.0513, 0.6031], ["La", 0.7373, 0.9749, 0.5048], ["La", 0.6342, 0.4651, 0.8332], ["O", 0.1149, 0.2866, 0.7661], ["O", 0.2238, 0.6696, 0.8295], ["O", 0.7027, 0.6574, 0.8758], ["La", 0.2335, 0.4725, 0.8018], ["O", 0.4297, 0.1588, 0.8822], ["Hf", 0.3938, 0.752, 0.8365], ["O", 0.0051, 0.1341, 0.8626], ["O", 0.6194, 0.2159, 0.7096], ["O", 0.4054, 0.7306, 0.7179], ["O", 0.7775, 0.392, 0.8878], ["O", 0.1436, 0.8228, 0.5585], ["La", 0.8336, 0.5748, 0.922], ["La", 0.5285, 0.761, 0.6479], ["O", 0.3737, 0.8747, 0.9834], ["O", 0.8658, 0.9028, 0.5523], ["La", 0.5102, 0.0583, 0.8225], ["La", 0.2296, 0.4955, 0.5114], ["O", 0.2275, 0.7258, 0.4845], ["La", 0.6815, 0.8693, 0.9041], ["O", 0.3746, 0.6888, 0.8952], ["O", 0.9769, 0.2865, 0.6768], ["O", 0.7239, 0.2404, 0.4823], ["O", 0.4708, 0.3012, 0.9636], ["O", 0.9218, 0.7156, 0.7672], ["O", 0.3624, 0.5944, 0.5514], ["Hf", 0.7113, 0.2899, 0.7576], ["O", 0.5516, 0.3943, 0.7638], ["La", 0.5166, 0.2373, 0.5081], ["O", 0.4997, 0.9593, 0.6777], ["La", 0.1601, 0.8832, 0.627], ["O", 0.3721, 0.1293, 0.7671], ["O", 0.9511, 0.95, 0.4706], ["O", 0.0622, 0.5576, 0.4612], ["La", 0.5157, 0.0653, 0.6105], ["O", 0.6304, 0.1417, 0.9838], ["O", 0.0663, 0.0695, 0.632], ["La", 0.0149, 0.0045, 0.919], ["O", 0.856, 0.8783, 0.8462], ["O", 0.8054, 0.981, 0.9552], ["O", 0.6141, 0.6023, 0.4485], ["O", 0.6555, 0.2239, 0.8152], ["O", 0.054, 0.6926, 0.6461], ["La", 0.3454, 0.9269, 0.7309], ["O", 0.7797, 0.427, 0.7203], ["La", 0.0651, 0.8157, 0.8113], ["La", 0.189, 0.1397, 0.8094], ["O", 0.3095, 0.0261, 0.5965], ["O", 0.2051, 0.3199, 0.8539], ["O", 0.0465, 0.0094, 0.7824], ["O", 0.6847, 0.0598, 0.8771], ["O", 0.7331, 0.581, 0.782], ["La", 0.4415, 0.4458, 0.5979], ["O", 0.6673, 0.9644, 0.7799], ["O", 0.4451, 0.4302, 0.4689], ["O", 0.6943, 0.7502, 0.7008], ["O", 0.2152, 0.2043, 0.6913], ["O", 0.2778, 0.4795, 0.9508], ["La", 0.2553, 0.6233, 0.6832], ["O", 0.3794, 0.8819, 0.4486], ["O", 0.8723, 0.3806, 0.9844], ["O", 0.3258, 0.744, 0.6275], ["O", 0.5304, 0.8561, 0.5853], ["O", 0.598, 0.3664, 0.555], ["O", 0.1208, 0.1135, 0.4477], ["Hf", 0.9017, 0.517, 0.7658], ["La", 0.802, 0.3889, 0.543], ["La", 0.6253, 0.2383, 0.9054], ["O", 0.4234, 0.2556, 0.6352], ["La", 0.3535, 0.7991, 0.5504], ["O", 0.3223, 0.8977, 0.8058], ["La", 0.9758, 0.3565, 0.8587], ["La", 0.165, 0.6708, 0.9071], ["O", 0.8294, 0.1457, 0.7458], ["La", 0.4832, 0.5511, 0.9349], ["La", 0.0192, 0.5144, 0.6136]]}, "definitions": "The barrier for holes is the channel's valence edge less the insulator's, and that for electrons is the insulator's conduction edge less the channel's. By our own rule, the glass's valence edge passes over one filled level for every 20 anions, which in oxides usually puts it 0.2 to 0.7 eV under the highest, and with nitrogen can put it further. Its conduction edge passes over up to as many empty levels that are spread over fewer than ten atoms.", "run_times": ["r²SCAN and HSE06 on the channel's crystal in our DFT code (8 atoms): 40 s on 16 vCPUs (AMD EPYC).", "melt, quench and vibrations of the glass with PET-MAD, 6 runs (92 atoms): 702 to 2,034 s each on 4 vCPUs (AMD EPYC, Intel Xeon).", "r²SCAN relaxation of the glass in our DFT code, 6 runs (92 atoms): 170 to 773 s each on 16 vCPUs (AMD EPYC, Intel Xeon).", "levels of the glass in our DFT code, once with HSE06 and twice with dielectric-dependent PBE0, 6 runs (92 atoms): 469 to 843 s each on 16 vCPUs (AMD EPYC, Intel Xeon).", "melt and quench of the insulator on the channel with PET-MAD, 10 runs (206 atoms): 368 to 1,151 s each on 16 vCPUs (AMD EPYC, Intel Xeon).", "r²SCAN relaxation of the stack in our DFT code, 10 runs (206 atoms): 172 to 682 s each on 16 vCPUs (AMD EPYC, Intel Xeon)."]}